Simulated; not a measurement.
{"film": "amorphous In–Ta oxide (In:Ta = 5:1)", "defect": "one added H", "series": "Added H atoms in amorphous In–Ta oxide (In:Ta = 5:1), from site to site", "method": "Plane-wave PAW DFT in our DFT code, at the one k-point (¼, ¼, ¼) and at the film's own fixed lattice. r²SCAN found the structures, with the middle of a smooth cutoff at 330 eV in the searches and then at 540 eV. HSE06, DD-PBE0 and HISS are single points at those structures, at 510 eV. DD-PBE0 has 1/ε∞ = 0.243 of exact exchange, by the film's calculated ε∞, and HISS is a double range-separated hybrid. An even number of electrons was relaxed without spin, and then tested for a lower magnetic state in r²SCAN, but in the hybrids' single points only at saddles with a narrow gap, and where Ta has about a fifth or more of r²SCAN's highest filled level. \"HSE06, relaxed\" is no single point, but has each structure converged again in HSE06. At each charge DFT relaxed starting structures about the site, and for a full shell that stayed there a learned potential proposed more. The lowest form at the site was taken, which needn't be the lowest in the cell. Where hops were searched, it then settled, step by step, into any lower minimum that it reaches with its electrons kept, either over less than 0.2 eV or, if that minimum is no hop away, by a way no higher than its lowest hop. Values are for the settled form unless they say otherwise. No search was made for single electrons on one or two Ta ions, which r²SCAN may not hold. H was searched throughout one sphere, of radius 3.5 Å about an O, so its forms lie at different places. At +1 it's a hydroxyl. At −1 it was searched as H⁻ on metal, and separately as a hydroxyl beside two electrons that metals trap within 4.2 Å of the H, and a level takes the lower of those in each method unless it says otherwise. That second search mostly began by drawing two metals together as the O between them made way, or by making room for a lone pair on any Sn, Sb or Ge. It had no learned potential, hops or settling, so how fast its form arises is unknown, and charge 0 wasn't started from it. A formation energy has the Fermi level at the conduction edge, counts O from ½O₂ and H from ½H₂ at rest, and has Kumagai and Oba's correction for a charge's images. A level (q/q′) is the Fermi level at which those charges tie. Levels are counted from the same method's conduction edge in the perfect cell, with its atoms at rest, so a negative one is in the gap and a positive one in the band. That edge is at Γ, from a 2×2×2 mesh. Electrons that spread over more than a quarter of the atoms are the band's, and give no value. Atoms' shares and charges, lengths and harmonic wavenumbers are r²SCAN's. A free energy adds the ideal gas and three modes for each atom that comes or goes, and no other change in the film's vibrations or edges. To see whether the glass itself had relaxed, each full shell's form was undone, with any missing O put back in the best of up to 25 holes. A form one hop away wasn't, and may include such a gain. It's the end of one of the lowest few hops, and others may end lower. A metal counts as bonded to O and to H within 2.65 and 2.45 Å for In and 2.6 and 2.3 Å for Ta. A bond to O is broken or made if it passes that by 0.15 Å on both sides. Coordinates are in Å from the O, the vacant site, the H or the middle of two H.", "film's_making": "The film is modelled by 6 cubic and periodic cells of 160 atoms, with no surface and no hydrogen of their own. They're fully oxidised (In at +3, Ta at +5), so no cation dopes them, and they have no carriers. A learned potential cooled each from a melt, at 30 K/ps from 1,900 to 700 K, at no pressure. Its cations began mixed at random, and cells so small can't show whether they would separate. r²SCAN relaxed the cells to zero pressure, though a cube keeps a shear stress, mostly of 1 to 2 GPa, and aged them: it put a vacancy (neutral, and +2) or a proton at each O, or a hydride beside each metal atom, relaxed, undid that and relaxed again, and kept forms that were over 0.04 eV lower with no O–O or metal–metal bond. A wider search can still find lower ones. A sputtered or ALD film isn't made so, and its structure may differ.", "known_errors": "A random sample of defects was repeated, across some tens of amorphous oxides of In or Sn with various other cations. At the same structures, 34 r²SCAN levels differed in VASP by 0.03 eV, and 70 formation energies by 0.05 (root mean squares; 2 and 4% of the gap). From each method's conduction edge, 136 levels lay on average 0.53 eV higher in r²SCAN than in the RPA with G₀W₀'s edge, and 0.38 higher in HSE06 (20 and 14% of G₀W₀'s gap). DD-PBE0's and HISS's differed from the RPA's by 2 and 4% of it (root mean squares), though their gaps are 19 and 23% wider. None of those was a one-electron level, or that of a hydroxyl's own search. At 16 sites in ten oxides with other cations than In, Ga and Zn, about 50% more starts were added to r²SCAN's search for a hydroxyl at −1. Fourteen kept their energy within 0.05 eV. One came out 0.09 eV higher, and one 0.74 lower, which lowers its level by about a third of r²SCAN's gap. The following tests are of the same methods in amorphous In–Ga–Zn oxides. At 34 sites r²SCAN's search was repeated with twice the effort and another seed. Of their 60 forms, 49 kept their energy within 0.05 eV. Seven came out lower, by up to 0.4 eV (about 30% of r²SCAN's gap), and four higher, by up to 0.75. Forms in five compositions were relaxed again in cells eight times as large, in r²SCAN at the lower cutoff and with no new search. Some bare vacancies then gave their electrons to the band, and fell by 0.4 to 1.5 eV (30% of r²SCAN's gap or more), so the small cell can hold forms that a film wouldn't. They were all three neutral ones whose filled level lay within 0.3 eV of the conduction edge, three of 13 from there to 0.7, and seven of nine at +1 within 0.6, but none of 13 deeper forms. With electrons kept at the defect, 39 levels moved by 0.05 eV (root mean square; 4% of that gap), and 81 formation energies by 0.06, but 20 others, in which more than five atoms move over 0.5 Å, by 0.18 (15%). Those tests were made before the hydroxyl was searched at −1. With about twice the starts its energy stayed within 0.05 eV at 17 of 24 sites, fell at six, by up to 0.3 eV (about 25% of r²SCAN's gap), and rose at one, by 0.4. A site then also starts from the whole cell's other minima, which lowered about one in eight, by a median of 0.3 eV and up to 1.2. Others may be missed by as much. In cells eight times as large, 20 forms with two electrons trapped beside one H were relaxed again too. Five of the nine whose filled level lay over r²SCAN's conduction edge or within 0.3 eV of it gave them to the band, but none of 11 deeper ones. With their electrons kept, their levels moved by 0.05 eV (root mean square; 3% of r²SCAN's gap). With the hydroxyl, 13 r²SCAN levels differed in VASP by 0.02 eV (2% of the gap), and 11 lay on average 0.57 eV over the RPA's, HSE06's 0.36 over, DD-PBE0's 0.04 under and HISS's 0.06 over (19, 12, 1 and 2% of G₀W₀'s gap). The correction for images puts its whole charge at the H, which by a model of two point charges lowers its level by about 0.02 eV.", "lab_check": "Nothing that this method gives for defects in this film has been checked against measurements. Against six measured amorphous oxides with Sn or Mg, HSE06's gaps were on average 31% too narrow, and HISS's and DD-PBE0's 12 and 15% off (root mean squares). What follows is of the same method in oxides of In, Ga and Zn alone. We found no measured thermodynamic level or formation energy of this defect in an amorphous film, so those and their trends with composition are unchecked. r²SCAN and HSE06 make H a shallow donor in crystalline ZnO, In₂O₃ and β-Ga₂O₃, as H or muonium is observed to be, while DD-PBE0 and HISS put its (+1/−1) level 0.3 eV under β-Ga₂O₃'s conduction edge. In dense amorphous InGaZnO₄ each method makes the lowest H⁺ stabler than the lowest H⁻ up to the conduction edge, in all eight cells, and in HSE06 no neutral atom was stable at any of 58 sites, as measured carriers and muons imply. A hydroxyl beside two trapped electrons, which was searched after that check, is stabler than the cell's lowest H⁺ at the edge in one of them in DD-PBE0 and HISS, and in none in r²SCAN or HSE06. With no bar set, H⁻'s filled level there (at the 50 or so sites where it stood out from the valence band) was on average 27% shallower in HSE06 than a measured state that grows with H but may be OH's, and 3 to 6% deeper in HISS and DD-PBE0. Five of hydrogen's harmonic wavenumbers in crystalline ZnO and In₂O₃ were 5.3% from measured ones in r²SCAN (root mean square, with the stretches' anharmonicity taken out), which just misses our bar of 5%. HSE06's gap of amorphous InGaZnO₄ is 21% under measured ones, and DD-PBE0's and HISS's are 8 to 9% over.", "cell": {"atoms": "In50 Ta10 O100", "side_Å": 12.8, "film's_density_g/cm³": 7.25}, "site": "cell 4, site 99, an O that was chosen at random, apart from its cell's others", "cell's_gap_eV": {"r²SCAN": 1.68, "HSE06": 2.68, "DD-PBE0": 3.33, "HISS": 3.62, "HSE06, relaxed": 2.74}, "calculated_static_permittivity_in_the_correction": 18.8, "charges": [{"charge": "+1", "starting_structures": "59, of which 14 went to another place or bonding", "hydrogen_is": "a hydroxyl", "hydrogen": [{"nearest_O_Å": 0.974, "next_O_Å": 2.04, "between_those_O_Å": 3.0, "nearest_O's_metals": "In at 2.16 Å (6 O), Ta at 2.21 Å (6 O), In at 2.54 Å (6 O)", "Bader_charge_e": 0.57}], "from_the_chosen_site_Å": 2.59, "film's_change": {"furthest_move": "In by 0.39 Å", "bonds_broken": "1 In–O"}, "atoms_within_3.5_Å_xyz": "H 0.00 0.00 0.00; O -0.43 0.24 0.84; O 1.25 -0.57 -1.51; O -1.28 -1.97 0.04; In 2.35 -0.76 0.34; O 0.51 2.48 -0.59; In -0.58 1.40 -2.13; Ta -0.70 -1.69 1.88; In 0.45 2.05 1.61; In -2.70 -0.33 -0.12; O 1.19 -1.55 1.97; O 2.40 1.38 0.76; O -2.30 1.46 -0.98; O -2.61 -0.76 1.99", "H's_wavenumbers_cm⁻¹": [3530, 982, 889], "formation_energy_eV": {"r²SCAN": -0.31, "HSE06": -0.18, "DD-PBE0": 0.11, "HISS": 0.15, "HSE06, relaxed": -0.16}, "of_which_the_images'_correction_in_r²SCAN_eV": 0.07, "a_lower_form_one_hop_away": {"hop": "the proton moves to another O", "barrier_in_r²SCAN_eV": 0.45, "formation_energy_eV": {"r²SCAN": -0.57, "HSE06": -0.41, "DD-PBE0": -0.11, "HISS": -0.07, "HSE06, relaxed": -0.37}}, "to_add_for_a_free_energy_eV": {"for its H, against 0.05 bar of H₂": {"250 °C": 0.58}}}, {"charge": "0", "searched_without": "any start from the hydroxyl beside trapped electrons, which with one electron may be a form too, and the lowest", "starting_structures": "2, of which 2 gave electrons to the conduction band", "no_form": "r²SCAN found none here, and the hybrids weren't tried."}, {"charge": "−1", "searched_as": "H⁻ on metal", "starting_structures": "45, of which 4 went to another place or bonding and 13 gave electrons to the conduction band", "hydrogen_is": "H on metal", "hydrogen": [{"nearest_O_Å": 2.271, "its_metals": "In at 1.83 Å (6 O), Ta at 1.95 Å (6 O)", "Bader_charge_e": -0.44}], "from_the_chosen_site_Å": 2.65, "film's_change": {"furthest_move": "O by 1.21 Å", "move_over_0.5_Å": "2 O", "bonds_broken": "1 In–O", "bonds_made": "2 In–O"}, "atoms_within_3.5_Å_xyz": "H 0.00 0.00 0.00; In -0.57 -1.67 0.48; Ta 0.09 1.87 -0.54; O 0.03 1.63 1.58; O 0.93 0.81 -1.95; O -1.95 1.58 -0.33; O -1.41 -1.34 -1.65; O 1.02 -1.28 2.24; O -2.55 -0.75 1.12; In -2.05 1.15 1.89; O 1.42 -2.77 -0.15; O 1.79 2.59 -0.11; O 3.18 -0.28 -0.06; In -0.18 -0.44 -3.23; In -2.94 0.29 -1.78", "H's_wavenumbers_cm⁻¹": [1648, 883, 706], "highest_filled_Kohn–Sham_level_with_over_8%_on_H,_where_near_or_over_the_valence_edge_eV": {"r²SCAN": -1.55, "HSE06": -2.41, "DD-PBE0": -3.05, "HISS": -3.27, "HSE06, relaxed": -2.43}, "formation_energy_eV": {"r²SCAN": 1.0, "HSE06": 0.85, "DD-PBE0": 0.55, "HISS": 0.42, "HSE06, relaxed": 0.82}, "of_which_the_images'_correction_in_r²SCAN_eV": 0.08, "to_add_for_a_free_energy_eV": {"for its H, against 0.05 bar of H₂": {"100 °C": 0.32}}}, {"charge": "−1", "searched_as": "a hydroxyl beside two trapped electrons", "starting_structures": "85, of which 42 gave electrons to the conduction band, 13 went to another place or bonding and 7 trapped their charge elsewhere in the film", "hydrogen_is": "a hydroxyl", "hydrogen": [{"nearest_O_Å": 0.974, "next_O_Å": 1.93, "between_those_O_Å": 2.85, "nearest_O's_metals": "In at 2.16 Å (4 O), Ta at 2.18 Å (6 O)", "Bader_charge_e": 0.58}], "trapped_electrons": {"of_the_highest_filled_level": "In with 4 O has 22% (and gains 0.61 e), In with 5 O has 17% (and gains 0.48 e)", "closest_of_those_metals": "In–In at 2.79 Å, against 3.38 in the perfect film"}, "from_the_chosen_site_Å": 2.36, "film's_change": {"furthest_move": "O by 2.70 Å", "move_over_0.5_Å": "3 O and 3 In", "bonds_broken": "4 In–O", "bonds_made": "5 In–O"}, "atoms_within_3.5_Å_xyz": "H 0.00 0.00 0.00; O 0.60 -0.57 0.51; O -1.24 0.48 -1.39; O 1.46 1.55 -1.10; In -1.89 -1.34 -0.76; In 1.81 0.96 1.46; In 0.50 0.30 -2.56; O -0.15 1.47 2.31; O -1.76 -1.69 1.36; Ta 0.14 -2.55 1.30; O -0.35 -2.82 -0.56; O -2.71 1.05 1.06; In -1.66 0.03 2.63; O 2.13 -1.50 -2.16; In -1.49 2.83 1.18; O 3.40 0.31 -0.07", "H's_wavenumbers_cm⁻¹": [3508, 1080, 718], "trapped_electrons'_Kohn–Sham_level_eV": {"r²SCAN": -0.78, "HSE06": -1.38, "DD-PBE0": -2.0, "HISS": -1.93, "HSE06, relaxed": -1.52}, "formation_energy_eV": {"r²SCAN": 1.0, "HSE06": 0.83, "DD-PBE0": 0.53, "HISS": 0.68, "HSE06, relaxed": 0.75}, "of_which_the_images'_correction_in_r²SCAN_eV": 0.04, "relaxed_at_+1,_in_r²SCAN_at_the_lower_cutoff": {"over_the_form_given_at_+1_eV": 1.22, "film's_furthest_atom_from_its_first_place_Å": 2.55}}], "level_(+1/−1)_from_the_conduction_edge_eV": {"r²SCAN": 0.65, "HSE06": 0.51, "DD-PBE0": 0.21, "HISS": 0.13, "HSE06, relaxed": 0.45}, "that_level_with_each_form_at_−1_eV": {"searched as H⁻ on metal": {"r²SCAN": 0.65, "HSE06": 0.51, "DD-PBE0": 0.22, "HISS": 0.13, "HSE06, relaxed": 0.49}, "searched as a hydroxyl beside two trapped electrons": {"r²SCAN": 0.65, "HSE06": 0.51, "DD-PBE0": 0.21, "HISS": 0.26, "HSE06, relaxed": 0.45}}, "that_level_with_the_lower_forms_one_hop_away_eV": {"r²SCAN": 0.78, "HSE06": 0.62, "DD-PBE0": 0.32, "HISS": 0.24, "HSE06, relaxed": 0.56}, "stable_charge_at_the_conduction_edge,_before_any_hop": {"r²SCAN": "+1", "HSE06": "+1", "DD-PBE0": "+1", "HISS": "+1", "HSE06, relaxed": "+1"}, "those_methods_agree_on_it": true, "repeats": [{"method": "Exact exchange with RPA correlation in our DFT code, on r²SCAN's orbitals, with a screening cutoff of 200 eV and at the same k-point and structures. The program warns of so coarse a mesh, but in one InGaZnO₄ cell a 2×2×2 one moved a level and two barriers by under 0.01 eV (about 1% of a barrier). The gap and the edge are G₀W₀'s, on r²SCAN, with a 2×2×2 mesh and a screening cutoff of 100 eV, and the images' correction is r²SCAN's.", "cell's_gap_eV": 2.9, "level_(+1/−1)_with_the_first_form_at_−1,_from_the_conduction_edge_eV": 0.1}], "notes": ["In the second form at −1, the film doesn't go back once the defect is undone, but in r²SCAN stays 1.08 eV over where it began."], "note_on_the_runs": "A run of rough relaxations has up to four, with the time of all and the steps of the longest.", "run_times": ["rough r²SCAN relaxations of a search, in our DFT code, 56 runs (160 to 161 atoms): 151 to 2,409 s each on 4 vCPUs (AMD EPYC, AMD EPYC 9755, Intel Xeon).", "relaxations with a learned potential, and not DFT, 2 runs (161 atoms): 11 to 14 s each on one shared H100.", "r²SCAN relaxation and single point, in our DFT code, 5 runs (160 to 161 atoms): 275 to 377 s each on 8 vCPUs (AMD EPYC).", "single points in HSE06, DD-PBE0, HISS, with the search for lower states, in our DFT code, 3 runs (161 atoms): 973 to 1,966 s each on 16 vCPUs (AMD EPYC, Intel Xeon).", "HSE06 relaxation and single point, in our DFT code, 3 runs (161 atoms): 868 to 979 s each on 16 vCPUs (AMD EPYC, AMD EPYC 9755).", "r²SCAN force constants by finite differences, in our DFT code, 3 runs (161 atoms): 259 to 1,209 s each on 8 vCPUs (AMD EPYC, Intel Xeon).", "the molecule H₂ in each method, in our DFT code (2 atoms): 69 s on one H200.", "single point with r²SCAN, then GW, in our DFT code (160 atoms): 47 s on one H100.", "single point with r²SCAN, then the RPA, in our DFT code, 2 runs (161 atoms): 95 to 96 s each on one H100.", "single points in HSE06, DD-PBE0, HISS, with the search for lower states, in our DFT code (160 atoms): 43 s on one H100.", "HSE06 relaxation and single point, in our DFT code (160 atoms): 29 s on one H100.", "single points in r²SCAN, HSE06, DD-PBE0, HISS, with the search for lower states, in our DFT code (160 atoms): 166 s on one H100.", "single points in HSE06, with the search for lower states, in our DFT code (160 atoms): 59 s on one H100."]}